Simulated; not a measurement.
{"formula": "Mg4Ir2GaSi", "space_group": "P-6m2", "property": "relaxed structure and formation energy", "method": {"name": "r²SCAN", "program": "dft", "known_error": "On alloys and other crystals with few anions or none in our tests, it missed measured formation enthalpies by 0.05 eV per atom and volumes by 1.5% on average. Its competing phases and elements may have used any of our builds. Put on one zero, their energies agreed within 0.13 meV per atom in nine of ten, but about one magnetic run in fifty ended in another state."}, "notes": ["A learned potential took the relaxation's first steps, and DFT finished it. No distortion of lower symmetry was looked for, except any that an order of spins or orbitals brings, so the crystal may be unstable against one.", "The values with spin–orbit coupling rest on a further run, with no atom moved. All the others leave it out.", "The hull is built from a list of measured and predicted phases of these elements, in the same method. Most of those were relaxed by a learned potential and then loosely by DFT, which in a few left the potential's cell as it was.", "In our tests the cohesive energies of 22 transition metals missed by 0.4 eV per atom on average, and a compound carries its elements' errors in proportion.", "The states at the Fermi level are averaged over about 0.1 eV.", "A label such as Mg1 counts that element's sites, in the structure's order.", "Our list of phases has no other structure of this formula, so none was compared."], "structure": {"cell": {"a": 4.228, "c": 8.808}, "sites": [["Mg", "2g", 0, 0, 0.3326], ["Mg", "2h", "1/3", "2/3", 0.167], ["Ir", "1a", 0, 0, 0], ["Ir", "1d", "1/3", "2/3", 0.5], ["Ga", "1e", "2/3", "1/3", 0], ["Si", "1f", "2/3", "1/3", 0.5]], "relaxed_in": "r²SCAN", "before_relaxation": {"source": "a calculated one from the Open Quantum Materials Database", "space_group": "P-6m2", "cell": {"a": 4.268, "c": 8.786}, "sites": [["Mg", "2g", 0, 0, 0.3319], ["Mg", "2h", "1/3", "2/3", 0.1685], ["Ir", "1a", 0, 0, 0], ["Ir", "1d", "1/3", "2/3", 0.5], ["Ga", "1e", "2/3", "1/3", 0], ["Si", "1f", "2/3", "1/3", 0.5]]}}, "values": {"formation_energy_eV_per_atom": -0.558, "energy_above_hull_meV_per_atom": 17, "cohesive_energy_eV_per_atom": 4.13, "band_gap_eV": 0.0, "states_at_fermi_level_per_eV_per_atom": 0.49, "unenhanced_sommerfeld_coefficient_mJ_per_K2_per_mol_of_atoms": 1.16, "density_g_per_cm3": 7.06, "volume_Å3_per_atom": 17.04, "magnetic_order": "none", "formation_energy_with_spin_orbit_eV_per_atom": -0.55, "band_gap_with_spin_orbit_eV": 0.0, "states_at_fermi_level_with_spin_orbit_per_eV_per_atom": 0.46, "dimensions_of_bonding": 3, "is_polar": false, "nearest_neighbours_Å": {"Ir–Ga": 2.44, "Ir–Si": 2.44, "Mg–Mg": 2.84}, "neighbours": {"Mg1": "4 Mg (3 at 2.84 and 1 at 2.95 Å), 4 Ir (3 at 2.85 and 1 at 2.93 Å) and 3 Si at 2.85 Å", "Mg2": "4 Mg (3 at 2.84 and 1 at 2.94 Å), 4 Ir (3 at 2.85 and 1 at 2.93 Å) and 3 Ga at 2.85 Å", "Ir1": "3 Ga at 2.44 Å and 8 Mg (6 at 2.85 and 2 at 2.93 Å)", "Ir2": "3 Si at 2.44 Å and 8 Mg (6 at 2.85 and 2 at 2.93 Å)", "Ga": "3 Ir at 2.44 Å and 6 Mg at 2.85 Å", "Si": "3 Ir at 2.44 Å and 6 Mg at 2.85 Å"}, "lowest_mixture_of_other_formulas": [{"formula": "Mg2IrGa", "space_group": "P6_3/mmc", "share_of_atoms": 0.5, "formation_energy_eV_per_atom": -0.508, "structure_is_from": "Alexandria"}, {"formula": "Mg2IrSi", "space_group": "P6_3/mmc", "share_of_atoms": 0.5, "formation_energy_eV_per_atom": -0.642, "structure_is_from": "OQMD"}], "energy_above_that_mixture_meV_per_atom": 17}, "notes_on_the_results": {"notes": ["The formation energy is relative to hcp Mg, fcc Ir, α-Ga and diamond Si.", "No lower state came from starting with parallel or opposed spins."]}, "run_times": {"relaxation_and_ground_state": ["The learned potential PET-MAD, first guess at the structure, which DFT may not use (8 atoms): 10 s on 4 vCPUs (AMD EPYC).", "r²SCAN single point, 7 runs (8 atoms): from 9 s (324 k-points, light settings) to 17 s (864 k-points) on 4 vCPUs (AMD EPYC), summing to 92 s.", "r²SCAN single point, 3 runs (16 atoms, spin-polarised, light settings): from 9 s (162 k-points) to 13 s (200 k-points) on 16 vCPUs (AMD EPYC), summing to 34 s.", "r²SCAN relaxation (8 atoms, 405 k-points, 6 steps): 19 s on 4 vCPUs (AMD EPYC).", "r²SCAN relaxation (8 atoms, 864 k-points, 5 steps): 10 s on 16 vCPUs (AMD EPYC).", "r²SCAN single point with band energies (8 atoms, 405 k-points, bands at 158 k-points): 27 s on 4 vCPUs (AMD EPYC).", "r²SCAN single point with density of states (8 atoms, 196 k-points, 1,568-point k-mesh for the density of states): 18 s on 4 vCPUs (AMD EPYC).", "r²SCAN+SOC single point with density of states (8 atoms, 196 k-points, 1,568-point k-mesh for the density of states): 26 s on 16 vCPUs (AMD EPYC).", "Together these used 30 vCPU-minutes."]}}